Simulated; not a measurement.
{"formula": "Sc4As2TeSe", "space_group": "P2/m", "property": "Bader charges", "method": {"name": "r²SCAN, with Bader's analysis of the density", "program": "our DFT code", "known_error": "In our tests on over 100 crystals, our DFT code's and VASP's mean charges of an element differed by 0.01 e in the median, and by about 0.3 e at most, in perchlorates, where our DFT code's match a calculation with all the electrons."}, "notes": ["Sites are numbered by element in the order of the structure's list, and are given only where an element's atoms differ by 0.05 e or more.", "A Bader charge is not an oxidation state: in a salt it's usually smaller, and in an alloy it also counts how the atoms share the space.", "Our own script averages the atoms' charges, and gives any maximum of the density on a bond between two like atoms of a non-metal or metalloid to those atoms.", "Electrons between the atoms, as in an electride, count as an atom's unless the density has a maximum there.", "The values leave out spin–orbit coupling."], "values": {"mean_charges_e": {"Sc": 1.63, "As": -1.86, "Te": -1.34, "Se": -1.44}, "charges_of_unlike_sites_e": {"As1": -1.83, "As2": -1.9}, "mean_basin_volumes_Å3": {"Sc": 11.5, "As": 30.6, "Te": 35.7, "Se": 31.2}}, "structure": {"cell": {"a": 6.807, "b": 3.925, "c": 6.899, "beta": 109.13}, "sites": [["Sc", "2m", 0.268, 0, 0.7793], ["Sc", "2n", 0.2502, 0.5, 0.2273], ["As", "1a", 0, 0, 0], ["As", "1e", 0.5, 0.5, 0], ["Te", "1f", 0, 0.5, 0.5], ["Se", "1g", 0.5, 0, 0.5]], "relaxed_in": "r²SCAN", "starting_structure": "a calculated one from the Alexandria database"}, "ground_state": {"method": "r²SCAN", "program": "our DFT code", "energy_above_hull_meV_per_atom": 40, "magnetic_order": "none"}, "run_times": {"this_property": ["Our DFT code, r²SCAN single point with Bader charges (8 atoms, 490 k-points): 17 s on 16 vCPUs (AMD EPYC)."]}}